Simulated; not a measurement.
{"step": "CH2C(O)O* → CHC(O)O* + H*", "face": "Ru(10-15)", "about": "Part of a network of reactions for the thermal atomic layer deposition of Ru on itself. The slab was cut from the crystal at rev-vdW-DF2's lattice (a = 2.711, c = 4.276 Å), and is 7.2 Å thick, with its lowest 50% of atoms held. It has narrow (0001) terraces, between steps of both close-packed sorts. In rev-vdW-DF2's tests of this slab with Cl, CO and an adatom, a finer k-mesh than the energies' moved an energy of adsorption by up to 0.01 eV (0.6%), a wider cell (where the site was the same) by 0.01 eV (0.6%), and more held layers by 0.13 eV (7.0%), where the percentages are of those energies' mean size.", "method": "Plane-wave PAW DFT in our DFT code. rev-vdW-DF2 made the structures and vibrations, from starts that learned potentials proposed, and r²SCAN+rVV10, optB88-vdW and RPBE are single points on those structures. optB88-vdW is close kin to rev-vdW-DF2, so their agreement shows little, and RPBE has no dispersion, so it binds large fragments too weakly. A star marks what is adsorbed. Each fragment is alone in its cell on a clean face, where a film that grows is crowded and rough. Energies are electronic, with no zero-point energy unless they say so. The slab is Ru80, with its lowest 40 atoms held, in a cell of 1.35 nm² by 22.5 Å, with a dipole correction. Its k-mesh is 2×2 shifted for structures and 3×3 for energies, which are extrapolated from a Gaussian smearing of 0.2 eV. Each energy had a search for lower electronic states. rev-vdW-DF2's also tested for a magnet, and the other methods have spin only where it found one. Wavenumbers are with the slab held still, so by the reduced mass the stretch of a bond to one of its atoms is too low, by up to about half where that atom is much the lighter. Reactants and products are each at their lowest found, and apart, from runs that aren't among those timed here. Atoms count as bonded within 1.22 times the sum of their covalent radii plus 0.1 Å, and hollows of different stacking aren't told apart.", "search": "The learned potential PET-MAD began 18 scans and 40 guesses with the bonds half made, and refined the lowest, which it also tried at 24 other places. Another learned potential climbed from 32 copies of the lowest tops. DFT tried 2 of the lowest paths, and a lower one may exist. Moves between sites and conformers are taken to be faster than the step. One calculator jumped between all these structures, which is the likely cause of any warning on its trajectory's energy.", "known_errors": ["Against 15 barriers of small molecules on Ru, Rh, Ir and NiAl, derived from measurements (three are those of functionals that match molecular beams, one of them RPBE), the mean absolute error was 0.41 eV (46% of the mean size) in rev-vdW-DF2, 0.50 (55%) in r²SCAN+rVV10, 0.35 (39%) in optB88-vdW and 0.16 (18%) in RPBE. On average rev-vdW-DF2 put the 7 from the gas 0.56 eV (77%) too low, the 5 splittings on the surface 0.29 eV (31%) too low and the 3 recombinations 0.28 eV (22%) too high. In rev-vdW-DF2, 29 differences between them of over 0.2 eV (0.87 on average) were 58% off, and 86% had the right sign. So rev-vdW-DF2 missed our pass mark (0.2 eV and 25%, with differences under 50% off and 85% right in sign). RPBE met it. Trends between faces are barely tested. No measured case had a halogen, a precursor or a large ligand, or was on Mo or a silicide.", "A random 162 steps were searched again on PET-MAD alone, about three times as hard and from another seed. In rev-vdW-DF2 its top was over 0.1 eV lower (about 14% of a typical barrier) in 24, and that much higher in 11. Only 10 of the lower ones were converged saddles that lead to the products, and those were at most 0.5 eV lower.", "As a test of the program alone, VASP made r²SCAN+rVV10 single points on the same structures for 1099 steps of smaller fragments without spin. Its barriers differed from our DFT code's by a mean 0.004 eV (0.6% of their mean size), and by at most 0.03."], "outcome": "The top is a saddle that was converged on DFT's forces, with a negative curvature along its mode. DFT relaxations from its two sides gave the structures before and after it. Those could stop at 0.05 eV/Å, so either may be a shelf and no true minimum.", "top_above_the_reactants_eV": {"rev-vdW-DF2": 0.63, "r²SCAN+rVV10": 0.55, "optB88-vdW": 0.75, "RPBE": 0.99, "range": "0.44 eV, 60% of their mean size (0.20 eV without RPBE)"}, "reaction_energy_eV": {"rev-vdW-DF2": -0.04, "r²SCAN+rVV10": -0.15, "optB88-vdW": 0.07, "RPBE": 0.32, "range": "0.47 eV, 324% of their mean size (0.22 eV without RPBE)", "signs": "differ"}, "rates": {"about": "By transition-state theory, at kT/h over the highest in free energy of the top and the two sides, with no tunnelling, diffusion or count of equivalent paths. Where two fragments meet, a constant is per site, and is to be multiplied by both coverages. The adsorbate's atoms vibrate harmonically on a rigid slab, with imaginary modes and those under 50 cm⁻¹ raised to that, which understates the entropy of what is loosely bound.", "°C": [200, 300, 400], "forward": {"rev-vdW-DF2_zero_point_change_to_the_top_eV": -0.17, "rev-vdW-DF2_prefactor_over_the_top_at_300_°C_per_s": "6.7e+12", "log10_rate_constant_per_s": {"rev-vdW-DF2": [7.9, 8.8, 9.5], "r²SCAN+rVV10": [8.6, 9.4, 10.0], "optB88-vdW": [6.6, 7.7, 8.5], "RPBE": [4.0, 5.6, 6.7], "range": [4.6, 3.8, 3.3], "range_without_RPBE": [2.0, 1.7, 1.5]}}, "backward": {"rev-vdW-DF2_zero_point_change_to_the_top_eV": 0.0, "rev-vdW-DF2_prefactor_over_the_top_at_300_°C_per_s": "8.7e+12", "log10_rate_constant_per_s": {"rev-vdW-DF2": [5.9, 7.1, 8.0], "r²SCAN+rVV10": [5.4, 6.7, 7.7], "optB88-vdW": [5.7, 7.0, 7.9], "RPBE": [5.8, 7.1, 8.0], "range": [0.5, 0.4, 0.3], "range_without_RPBE": [0.5, 0.4, 0.3]}}}, "in_rev-vdW-DF2": {"apart": {"CH2C(O)O*": "C to 1 Ru; O to 1 Ru (×2)", "CHC(O)O*": "C to 3 Ru; C to 1 Ru; O to 2 Ru; O to 1 Ru", "H*": "H to 2 Ru"}, "along_the_path": {"before": {"eV_against_the_top_on_the_structures_mesh": -0.29, "parting_C1–H3_Å": 1.16, "bonded": "C to 2 Ru; H to 1 Ru; C to 1 Ru; O to 1 Ru; O to 2 Ru"}, "top": {"eV_against_the_top_on_the_structures_mesh": 0.0, "parting_C1–H3_Å": 1.59, "bonded": "C to 2 Ru; H to 1 Ru; C to 1 Ru; O to 1 Ru; O to 2 Ru"}, "after": {"eV_against_the_top_on_the_structures_mesh": -0.57, "parting_C1–H3_Å": 2.77, "bonded": "C to 3 Ru; H to 3 Ru; C to 1 Ru; O to 1 Ru; O to 2 Ru"}}, "at_the_top": {"bonds_to_the_slab_Å": {"C1–Ru(s)": [2.08, 2.22], "H3–Ru(s)": [1.67], "C4–Ru(s)": [2.53], "O5–Ru(s)": [2.05], "O6–Ru(s)": [2.12, 2.23]}, "own_bonds_Å": {"C1–H2": 1.11, "C1–C4": 1.44, "C4–O5": 1.3, "C4–O6": 1.34}, "bader_charge_e": -1.13, "bader_charges_e": {"C1": -0.3, "H2": 0.06, "H3": -0.03, "C4": 1.26, "O5": -1.06, "O6": -1.05}, "work_function_eV": {"clean": 4.87, "with_it": 4.91}, "d_band_centre_of_the_bonded_atoms_when_clean_eV": -1.45, "largest_move_of_a_slab_atom_Å": 0.12, "wavenumbers_cm-1": "854i 128 203 266 315 341 407 451 597 624 643 861 886 1120 1205 1299 1791 2899", "structure_Å": "C1 0.00 0.00 0.59; H2 -0.12 -0.88 1.25; H3 -1.30 0.82 1.01; C4 1.16 0.78 0.95; O5 2.18 0.26 1.58; O6 1.16 2.10 0.69; Ru(s) 0.91 -0.29 -1.41; Ru(s) -1.47 0.79 -0.66; Ru(s) 3.32 -0.03 -0.09; Ru(s) 0.63 2.43 -1.45; Ru(s) 3.01 2.69 -0.15"}}, "run_times": ["a search for a fragment's poses with the learned potential PET-MAD (86 atoms): 745 s on 16 vCPUs (Intel Xeon).", "a search for a step's saddles with the learned potential PET-MAD (86 atoms): 1,296 s on 16 vCPUs (AMD EPYC).", "rev-vdW-DF2 search for a saddle and its ends in our DFT code, with the learned potential PET-MAD choosing the steps (86 atoms): 553 s on 16 vCPUs (AMD EPYC).", "rev-vdW-DF2 relaxation of a slab in our DFT code (80 atoms): 45 s on 16 vCPUs (AMD EPYC).", "rev-vdW-DF2 single point on a slab in our DFT code, with a search for lower electronic states, 3 runs (80 to 86 atoms): 29 to 807 s each on 16 vCPUs (AMD EPYC, Intel Xeon).", "r²SCAN+rVV10 single point on a slab in our DFT code, with a search for lower electronic states, 2 runs (80 to 86 atoms): 156 to 246 s each on 16 vCPUs (AMD EPYC).", "optB88-vdW single point on a slab in our DFT code, with a search for lower electronic states, 2 runs (80 to 86 atoms): 54 to 247 s each on 16 vCPUs (AMD EPYC, Intel Xeon).", "RPBE single point on a slab in our DFT code, with a search for lower electronic states, 2 runs (80 to 86 atoms): 37 to 164 s each on 16 vCPUs (AMD EPYC, Intel Xeon).", "searches for saddles and their ends with a learned potential, and not DFT (86 atoms): 17 s on one shared H100.", "rev-vdW-DF2 force constants of an adsorbate by finite differences in our DFT code (86 atoms): 730 s on 16 vCPUs (AMD EPYC)."]}